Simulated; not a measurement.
{"material": "amorphous Hf₀.₈Al₀.₂O₁.₉ on SiGe₃", "family": "amorphous insulators on silicon, germanium and other cubic channels", "design": {"channel": "SiGe3", "host": "Hf", "guest": "Al", "share": 0.2, "nitrogen": 0}, "what": "one periodic stack of amorphous Hf₀.₈Al₀.₂O₁.₉ and SiGe₃(001), with two interfaces", "formula": "Al8Hf32Ge64O92Si24", "method": "A stack is periodic, with two abrupt interfaces on SiGe₃(001), and has no native oxide, interlayer, hydrogen or fixed charge. The insulator has just enough extra anions to take the electrons of the faces' cut bonds. The channel is an unstrained, ordered cell of eight atoms, and not a random alloy. The insulator was melted and quenched between the faces by the learned potential PET-MAD, with every mass set to 25 u, under restraints that keep the channel whole, its back bonds free of anions, the anions apart and the film unpolarised. Then r²SCAN relaxed it for up to about eight steps at one k-point, with the channel's inner planes held, and lined up the two sides by the potentials at their atoms. The insulator's edges are medians over 6 cells of the glass alone, which PET-MAD quenched and r²SCAN relaxed. They are from PBE0 with 1/ε∞ of exact exchange, in one snapshot of PET-MAD's zero-point and 300 K vibrations. The channel's edges are HSE06's at r²SCAN's lattice, with the valence edge raised as spin–orbit coupling raises r²SCAN's. The code is our DFT code, but for the channel's lattice and spin–orbit shift and the glass's ε∞, which are VASP's.", "check_against_measurements": {"summary": "This method failed its check, against internal photoemission from one group on 12 channels and photoemission from seven groups on silicon. Between channels, a change in the insulator's conduction edge over the channel's valence edge was 0.68 eV off (root mean square), where 0.5 was allowed and predicting no change gives 0.70. A change of insulator was 0.69 eV off for electrons, against 0.64, and 0.87 for holes, against 0.92. Without silica, both were about twice as far off as predicting no change. Against internal photoemission, the conduction edges of insulators other than silica lay 0.5 eV too low on silicon, on average, and 0.5 eV too high on germanium. Barriers for holes were 0.7 eV too high on average, and Al₂O₃'s and HfO₂'s on silicon 0.9 to 2.3 eV too high. Nine of the alloy channels weren't compared, SiGe among them. The channel's gap, which the barrier for electrons subtracts, is unchecked, as are the density, the permittivity and the bonds.", "properties": {}}, "caveats": ["The potential feels no long-range field, and it sets where the ions near the interface end up, and so the interface's dipole. Melting eight pairs again in r²SCAN moved their mean barriers by up to 0.7 eV, and the standard errors leave that out.", "A stack has a gap if r²SCAN gives it over 0.3 eV at its one k-point. The others are averaged in, and the mean is unsound if they are the majority.", "By our own rule, a cell is partly crystallised if its cations' strongest Bragg peak is over half a perfect crystal's. Glassy ones have 0.15 to 0.4 of it, and some lie between.", "The hybrid's gaps of these glasses can miss those of real films by about 2 eV either way. Silica's is 9.9 eV against a measured 8.9 (Afanas'ev and Stesmans, 2000)."], "this_stack": {"electron_barrier_ev": 1.767, "hole_barrier_ev": 3.805, "r2scan_gap_at_one_k_point_ev": 0.848}, "mean_of_all_stacks": {"electron_barrier_ev": 2.418, "hole_barrier_ev": 3.154, "percent_with_a_gap": 100.0}, "partly_crystallised": false, "strongest_bragg_peak_of_the_cations": 0.281, "mean_atom_of_the_channel_faces": {"bonds_to_insulator_anions": 2.062, "bonds_to_insulator_cations": 0.0, "bonds_along_the_face": 0.0, "share_with_under_four_bonds": 0.0}, "largest_force_left_ev_angstrom": 0.179, "quench_ps": 13.8, "structure_from_learned_potential": {"lattice_angstrom": [[11.229, 0.0, 0.0], [0.0, 11.229, 0.0], [0.0, 0.0, 31.823]], "sites_fractional": [["Ge", 0.0269, 0.0193, 0.4432], ["Ge", 0.2539, 0.2121, 0.4465], ["Ge", 0.981, 0.4624, 0.4458], ["Ge", 0.2505, 0.7636, 0.447], ["Ge", 0.4738, 0.9636, 0.4398], ["Ge", 0.7467, 0.2701, 0.4444], ["Ge", 0.5153, 0.5154, 0.4424], ["Ge", 0.7466, 0.7395, 0.4313], ["Ge", 0.3717, 0.1083, 0.3943], ["Ge", 0.362, 0.6241, 0.4004], ["Ge", 0.8706, 0.1249, 0.4021], ["Ge", 0.888, 0.6102, 0.3959], ["Si", 0.1354, 0.3634, 0.4034], ["Si", 0.131, 0.8791, 0.3971], ["Si", 0.6233, 0.3782, 0.3957], ["Si", 0.6241, 0.8783, 0.3938], ["Si", 0.2454, 0.9954, 0.351], ["Si", 0.2458, 0.4938, 0.3564], ["Si", 0.7511, 0.003, 0.3544], ["Si", 0.749, 0.4983, 0.3528], ["Ge", 0.001, 0.2503, 0.3566], ["Ge", 0.0046, 0.7522, 0.3545], ["Ge", 0.4982, 0.248, 0.3545], ["Ge", 0.4967, 0.7455, 0.3542], ["Ge", 0.1264, 0.1236, 0.3088], ["Ge", 0.3736, 0.3764, 0.3088], ["Ge", 0.1264, 0.6236, 0.3088], ["Ge", 0.3736, 0.8764, 0.3088], ["Ge", 0.6264, 0.1236, 0.3088], ["Ge", 0.8736, 0.3764, 0.3088], ["Ge", 0.6264, 0.6236, 0.3088], ["Ge", 0.8736, 0.8764, 0.3088], ["Ge", 0.0014, 0.9986, 0.2637], ["Ge", 0.2486, 0.2514, 0.2637], ["Ge", 0.0014, 0.4986, 0.2637], ["Ge", 0.2486, 0.7514, 0.2637], ["Ge", 0.5014, 0.9986, 0.2637], ["Ge", 0.7486, 0.2514, 0.2637], ["Ge", 0.5014, 0.4986, 0.2637], ["Ge", 0.7486, 0.7514, 0.2637], ["Ge", 0.3736, 0.1236, 0.2196], ["Ge", 0.3736, 0.6236, 0.2196], ["Ge", 0.8736, 0.1236, 0.2196], ["Ge", 0.8736, 0.6236, 0.2196], ["Si", 0.1264, 0.3764, 0.2196], ["Si", 0.1264, 0.8764, 0.2196], ["Si", 0.6264, 0.3764, 0.2196], ["Si", 0.6264, 0.8764, 0.2196], ["Si", 0.2486, 0.9986, 0.1764], ["Si", 0.2486, 0.4986, 0.1764], ["Si", 0.7486, 0.9986, 0.1764], ["Si", 0.7486, 0.4986, 0.1764], ["Ge", 0.0014, 0.2514, 0.1764], ["Ge", 0.0014, 0.7514, 0.1764], ["Ge", 0.5014, 0.2514, 0.1764], ["Ge", 0.5014, 0.7514, 0.1764], ["Ge", 0.1264, 0.1236, 0.1323], ["Ge", 0.3736, 0.3764, 0.1323], ["Ge", 0.1264, 0.6236, 0.1323], ["Ge", 0.3736, 0.8764, 0.1323], ["Ge", 0.6264, 0.1236, 0.1323], ["Ge", 0.8736, 0.3764, 0.1323], ["Ge", 0.6264, 0.6236, 0.1323], ["Ge", 0.8736, 0.8764, 0.1323], ["Ge", 0.0072, 0.997, 0.0871], ["Ge", 0.2599, 0.2429, 0.0885], ["Ge", 0.0066, 0.4949, 0.0874], ["Ge", 0.2554, 0.7522, 0.0827], ["Ge", 0.5032, 0.9968, 0.087], ["Ge", 0.757, 0.2513, 0.0864], ["Ge", 0.4992, 0.5036, 0.0859], ["Ge", 0.7508, 0.7489, 0.0871], ["Ge", 0.3739, 0.111, 0.0421], ["Ge", 0.3745, 0.6197, 0.0339], ["Ge", 0.8857, 0.124, 0.0421], ["Ge", 0.881, 0.6204, 0.0452], ["Si", 0.1516, 0.3838, 0.0475], ["Si", 0.1402, 0.8907, 0.0401], ["Si", 0.6447, 0.3932, 0.0462], ["Si", 0.6296, 0.877, 0.0426], ["Si", 0.1814, 0.0175, 0.9803], ["Si", 0.2885, 0.4509, 0.9933], ["Si", 0.7828, 0.9699, 0.0035], ["Si", 0.7427, 0.5276, 0.9991], ["Ge", 0.047, 0.2456, 0.0061], ["Ge", 0.9971, 0.7623, 0.0053], ["Ge", 0.5101, 0.2616, 0.0135], ["Ge", 0.5338, 0.7311, 0.994], ["O", 0.7449, 0.7002, 0.8115], ["Al", 0.4197, 0.1008, 0.9491], ["O", 0.3983, 0.1589, 0.6659], ["O", 0.195, 0.5604, 0.7989], ["O", 0.6125, 0.5807, 0.8784], ["O", 0.067, 0.1431, 0.8904], ["O", 0.5715, 0.7512, 0.5496], ["Hf", 0.4245, 0.2385, 0.8474], ["O", 0.464, 0.8335, 0.7752], ["O", 0.8676, 0.8554, 0.0014], ["O", 0.6642, 0.1576, 0.7799], ["O", 0.5561, 0.186, 0.9649], ["O", 0.4487, 0.0212, 0.8408], ["O", 0.055, 0.3553, 0.6945], ["O", 0.0315, 0.3123, 0.955], ["O", 0.9359, 0.8714, 0.8052], ["Hf", 0.4372, 0.8867, 0.8831], ["Hf", 0.3527, 0.2027, 0.7236], ["O", 0.1857, 0.5916, 0.6767], ["Al", 0.9579, 0.7178, 0.9046], ["O", 0.2081, 0.8336, 0.7915], ["Hf", 0.0988, 0.7546, 0.6715], ["Hf", 0.9094, 0.8619, 0.6086], ["O", 0.1376, 0.0472, 0.8122], ["O", 0.5657, 0.3306, 0.7195], ["O", 0.0618, 0.373, 0.875], ["O", 0.8585, 0.3715, 0.4617], ["Al", 0.335, 0.643, 0.6841], ["O", 0.1794, 0.1682, 0.981], ["Hf", 0.1596, 0.4827, 0.738], ["O", 0.8875, 0.2964, 0.6233], ["O", 0.9222, 0.5324, 0.8085], ["O", 0.8815, 0.0234, 0.6262], ["O", 0.017, 0.5127, 0.4961], ["Hf", 0.0838, 0.2169, 0.829], ["Hf", 0.3337, 0.7053, 0.7926], ["O", 0.3927, 0.6813, 0.8512], ["O", 0.3627, 0.2351, 0.4861], ["Hf", 0.4878, 0.4875, 0.7316], ["O", 0.0705, 0.8485, 0.7241], ["O", 0.4671, 0.5645, 0.6778], ["O", 0.5124, 0.9504, 0.6324], ["Hf", 0.1136, 0.8779, 0.8452], ["O", 0.4247, 0.1892, 0.7844], ["O", 0.5276, 0.5023, 0.4982], ["O", 0.832, 0.2071, 0.9227], ["Hf", 0.4595, 0.9121, 0.6895], ["O", 0.4087, 0.3724, 0.994], ["O", 0.2456, 0.268, 0.8522], ["Hf", 0.6779, 0.1952, 0.7168], ["O", 0.0091, 0.5276, 0.6008], ["O", 0.9642, 0.8853, 0.8868], ["O", 0.8078, 0.4504, 0.9633], ["O", 0.324, 0.6068, 0.7388], ["Hf", 0.1908, 0.2786, 0.9162], ["O", 0.8228, 0.5236, 0.6794], ["Al", 0.8302, 0.1614, 0.6402], ["O", 0.3166, 0.7978, 0.68], ["O", 0.7772, 0.7579, 0.4875], ["Hf", 0.1693, 0.9869, 0.7529], ["O", 0.8507, 0.1706, 0.6959], ["Hf", 0.7782, 0.5563, 0.8499], ["Hf", 0.6288, 0.7523, 0.766], ["Hf", 0.9013, 0.3783, 0.9178], ["O", 0.6033, 0.8273, 0.8675], ["O", 0.7824, 0.5619, 0.5456], ["O", 0.519, 0.0111, 0.9196], ["Hf", 0.5144, 0.1845, 0.516], ["O", 0.6591, 0.25, 0.4899], ["O", 0.9249, 0.7355, 0.6593], ["Hf", 0.9904, 0.2234, 0.7334], ["O", 0.769, 0.0111, 0.955], ["O", 0.5133, 0.7667, 0.9387], ["O", 0.952, 0.9532, 0.4851], ["O", 0.4526, 0.408, 0.8428], ["Hf", 0.8344, 0.5041, 0.7492], ["O", 0.1694, 0.7127, 0.4871], ["Hf", 0.5167, 0.1443, 0.6178], ["O", 0.729, 0.8003, 0.6267], ["Hf", 0.9543, 0.5874, 0.5463], ["O", 0.6575, 0.6299, 0.9759], ["O", 0.8083, 0.8024, 0.7301], ["O", 0.2364, 0.4327, 0.9462], ["O", 0.1771, 0.1599, 0.7294], ["O", 0.91, 0.208, 0.8177], ["O", 0.7763, 0.0233, 0.8747], ["Al", 0.4922, 0.5569, 0.8431], ["O", 0.3595, 0.2064, 0.9139], ["Al", 0.6354, 0.7166, 0.9065], ["O", 0.5864, 0.7925, 0.7022], ["O", 0.7888, 0.914, 0.5571], ["Al", 0.9285, 0.8896, 0.7498], ["O", 0.3484, 0.0053, 0.7368], ["O", 0.4815, 0.2567, 0.5739], ["O", 0.0876, 0.3368, 0.7783], ["Hf", 0.5217, 0.0221, 0.783], ["O", 0.8313, 0.3254, 0.7499], ["O", 0.9283, 0.5545, 0.8919], ["Hf", 0.0672, 0.5321, 0.8414], ["O", 0.5706, 0.0531, 0.5645], ["O", 0.9857, 0.0412, 0.7455], ["O", 0.3278, 0.3817, 0.7298], ["Al", 0.8733, 0.8566, 0.515], ["Hf", 0.9529, 0.4348, 0.6488], ["O", 0.1349, 0.1193, 0.4662], ["O", 0.6703, 0.1762, 0.6482], ["Hf", 0.7542, 0.7045, 0.68], ["Hf", 0.6255, 0.8892, 0.5812], ["O", 0.7943, 0.7307, 0.8935], ["O", 0.6105, 0.2157, 0.8625], ["O", 0.2588, 0.8858, 0.8774], ["O", 0.306, 0.9913, 0.9565], ["O", 0.7103, 0.4532, 0.8001], ["Hf", 0.9331, 0.0466, 0.9155], ["O", 0.9541, 0.7652, 0.5518], ["O", 0.787, 0.3814, 0.8695], ["O", 0.0022, 0.5608, 0.7339], ["O", 0.0756, 0.7012, 0.8629], ["O", 0.6319, 0.6355, 0.4491], ["Hf", 0.6676, 0.1239, 0.9131], ["Hf", 0.7484, 0.2804, 0.8166], ["O", 0.0191, 0.7131, 0.954], ["O", 0.529, 0.0313, 0.4844], ["O", 0.6744, 0.9187, 0.793], ["O", 0.0507, 0.9947, 0.9591], ["O", 0.5659, 0.0502, 0.7183], ["O", 0.6796, 0.5977, 0.7318], ["Hf", 0.783, 0.867, 0.8424], ["Hf", 0.646, 0.6279, 0.5154], ["O", 0.3791, 0.8532, 0.4613], ["O", 0.5073, 0.6006, 0.7871], ["O", 0.0869, 0.8556, 0.6239]]}, "structure_after_r2scan": {"lattice_angstrom": [[11.229, 0.0, 0.0], [0.0, 11.229, 0.0], [0.0, 0.0, 31.823]], "sites_fractional": [["Ge", 0.0156, 0.0155, 0.4425], ["Ge", 0.2404, 0.2117, 0.444], ["Ge", 0.9731, 0.4688, 0.4484], ["Ge", 0.2462, 0.7632, 0.4423], ["Ge", 0.4673, 0.9645, 0.4388], ["Ge", 0.7407, 0.2718, 0.4434], ["Ge", 0.5082, 0.517, 0.4379], ["Ge", 0.7375, 0.7396, 0.4297], ["Ge", 0.3659, 0.1099, 0.3939], ["Ge", 0.3576, 0.6246, 0.3976], ["Ge", 0.8639, 0.1251, 0.4022], ["Ge", 0.884, 0.6132, 0.397], ["Si", 0.1279, 0.3688, 0.4051], ["Si", 0.1258, 0.8819, 0.3963], ["Si", 0.6208, 0.3788, 0.3948], ["Si", 0.6205, 0.882, 0.3937], ["Si", 0.2432, 0.9947, 0.3502], ["Si", 0.2429, 0.492, 0.3552], ["Si", 0.7497, 0.0025, 0.3535], ["Si", 0.7485, 0.499, 0.3525], ["Ge", 0.9987, 0.2507, 0.3571], ["Ge", 0.0031, 0.7519, 0.3539], ["Ge", 0.4967, 0.2469, 0.3537], ["Ge", 0.4966, 0.7455, 0.3534], ["Ge", 0.1264, 0.1236, 0.3088], ["Ge", 0.3736, 0.3764, 0.3088], ["Ge", 0.1264, 0.6236, 0.3088], ["Ge", 0.3736, 0.8764, 0.3088], ["Ge", 0.6264, 0.1236, 0.3088], ["Ge", 0.8736, 0.3764, 0.3088], ["Ge", 0.6264, 0.6236, 0.3088], ["Ge", 0.8736, 0.8764, 0.3088], ["Ge", 0.0014, 0.9986, 0.2637], ["Ge", 0.2486, 0.2514, 0.2637], ["Ge", 0.0014, 0.4986, 0.2637], ["Ge", 0.2486, 0.7514, 0.2637], ["Ge", 0.5014, 0.9986, 0.2637], ["Ge", 0.7486, 0.2514, 0.2637], ["Ge", 0.5014, 0.4986, 0.2637], ["Ge", 0.7486, 0.7514, 0.2637], ["Ge", 0.3736, 0.1236, 0.2196], ["Ge", 0.3736, 0.6236, 0.2196], ["Ge", 0.8736, 0.1236, 0.2196], ["Ge", 0.8736, 0.6236, 0.2196], ["Si", 0.1264, 0.3764, 0.2196], ["Si", 0.1264, 0.8764, 0.2196], ["Si", 0.6264, 0.3764, 0.2196], ["Si", 0.6264, 0.8764, 0.2196], ["Si", 0.2486, 0.9986, 0.1764], ["Si", 0.2486, 0.4986, 0.1764], ["Si", 0.7486, 0.9986, 0.1764], ["Si", 0.7486, 0.4986, 0.1764], ["Ge", 0.0014, 0.2514, 0.1764], ["Ge", 0.0014, 0.7514, 0.1764], ["Ge", 0.5014, 0.2514, 0.1764], ["Ge", 0.5014, 0.7514, 0.1764], ["Ge", 0.1264, 0.1236, 0.1323], ["Ge", 0.3736, 0.3764, 0.1323], ["Ge", 0.1264, 0.6236, 0.1323], ["Ge", 0.3736, 0.8764, 0.1323], ["Ge", 0.6264, 0.1236, 0.1323], ["Ge", 0.8736, 0.3764, 0.1323], ["Ge", 0.6264, 0.6236, 0.1323], ["Ge", 0.8736, 0.8764, 0.1323], ["Ge", 0.0035, 0.9986, 0.0861], ["Ge", 0.2569, 0.2436, 0.0877], ["Ge", 0.0024, 0.4973, 0.0875], ["Ge", 0.2498, 0.7554, 0.0822], ["Ge", 0.4997, 0.9994, 0.0865], ["Ge", 0.7536, 0.2531, 0.0868], ["Ge", 0.4945, 0.5062, 0.0865], ["Ge", 0.7491, 0.7494, 0.0871], ["Ge", 0.3734, 0.1151, 0.0394], ["Ge", 0.3632, 0.6179, 0.0342], ["Ge", 0.8746, 0.1208, 0.0409], ["Ge", 0.8748, 0.6196, 0.0434], ["Si", 0.1399, 0.3786, 0.0468], ["Si", 0.1295, 0.8885, 0.0367], ["Si", 0.6397, 0.3959, 0.0469], ["Si", 0.6231, 0.8752, 0.0428], ["Si", 0.1647, 0.0111, 0.9749], ["Si", 0.2738, 0.4482, 0.9939], ["Si", 0.7712, 0.9674, 0.0022], ["Si", 0.7308, 0.5276, 0.9989], ["Ge", 0.0325, 0.2417, 0.0057], ["Ge", 0.9832, 0.7608, 0.0011], ["Ge", 0.5038, 0.2724, 0.0139], ["Ge", 0.5213, 0.7299, 0.9967], ["O", 0.6985, 0.6969, 0.8109], ["Al", 0.4014, 0.1138, 0.9535], ["O", 0.3618, 0.1798, 0.6658], ["O", 0.1397, 0.5902, 0.7915], ["O", 0.5705, 0.578, 0.8769], ["O", 0.0275, 0.1522, 0.887], ["O", 0.5438, 0.761, 0.5466], ["Hf", 0.3949, 0.2309, 0.8493], ["O", 0.422, 0.8458, 0.7731], ["O", 0.8552, 0.8544, 0.9942], ["O", 0.6289, 0.1525, 0.7799], ["O", 0.5424, 0.2053, 0.963], ["O", 0.4201, 0.0267, 0.8465], ["O", 0.0194, 0.3354, 0.7024], ["O", 0.0077, 0.3107, 0.9554], ["O", 0.8931, 0.8622, 0.804], ["Hf", 0.4046, 0.901, 0.8934], ["Hf", 0.3232, 0.2048, 0.7257], ["O", 0.1393, 0.5877, 0.6769], ["Al", 0.9242, 0.7111, 0.9022], ["O", 0.1739, 0.8387, 0.7922], ["Hf", 0.0614, 0.758, 0.6708], ["Hf", 0.8727, 0.8719, 0.6093], ["O", 0.0869, 0.0326, 0.8183], ["O", 0.4995, 0.3187, 0.7238], ["O", 0.04, 0.381, 0.8769], ["O", 0.8553, 0.3682, 0.4613], ["Al", 0.2907, 0.6344, 0.6818], ["O", 0.1593, 0.1621, 0.9771], ["Hf", 0.1197, 0.4764, 0.7395], ["O", 0.8507, 0.3064, 0.6369], ["O", 0.8744, 0.5405, 0.8037], ["O", 0.8377, 0.0344, 0.6249], ["O", 0.992, 0.5205, 0.5003], ["Hf", 0.0645, 0.2147, 0.824], ["Hf", 0.2902, 0.7017, 0.7924], ["O", 0.3326, 0.6499, 0.8488], ["O", 0.3501, 0.2353, 0.4835], ["Hf", 0.4465, 0.4913, 0.7306], ["O", 0.0306, 0.8347, 0.7257], ["O", 0.4192, 0.5499, 0.6747], ["O", 0.4673, 0.9578, 0.6324], ["Hf", 0.086, 0.8681, 0.8481], ["O", 0.3834, 0.1734, 0.7865], ["O", 0.5096, 0.5088, 0.494], ["O", 0.8084, 0.2096, 0.9218], ["Hf", 0.4081, 0.9131, 0.6884], ["O", 0.3965, 0.3747, 0.9927], ["O", 0.2169, 0.259, 0.8522], ["Hf", 0.6233, 0.1924, 0.717], ["O", 0.9686, 0.5286, 0.6065], ["O", 0.9273, 0.8797, 0.8858], ["O", 0.7881, 0.4538, 0.9606], ["O", 0.2938, 0.6063, 0.7371], ["Hf", 0.1635, 0.2803, 0.916], ["O", 0.7701, 0.5344, 0.6771], ["Al", 0.7873, 0.1675, 0.6444], ["O", 0.2744, 0.7892, 0.6762], ["O", 0.7585, 0.7599, 0.4864], ["Hf", 0.1197, 0.9861, 0.7566], ["O", 0.795, 0.1485, 0.7005], ["Hf", 0.7379, 0.5528, 0.8488], ["Hf", 0.584, 0.7517, 0.7654], ["Hf", 0.881, 0.3764, 0.916], ["O", 0.554, 0.8272, 0.868], ["O", 0.7506, 0.5669, 0.5456], ["O", 0.5024, 0.0206, 0.925], ["Hf", 0.4988, 0.1874, 0.5145], ["O", 0.6456, 0.2501, 0.4874], ["O", 0.8839, 0.7442, 0.6591], ["Hf", 0.9287, 0.2128, 0.7377], ["O", 0.7487, 0.0162, 0.9547], ["O", 0.4895, 0.7675, 0.9418], ["O", 0.9395, 0.9464, 0.4843], ["O", 0.4207, 0.3982, 0.8379], ["Hf", 0.781, 0.5085, 0.7476], ["O", 0.1601, 0.7026, 0.4795], ["Hf", 0.4748, 0.1513, 0.6171], ["O", 0.6907, 0.8111, 0.6259], ["Hf", 0.922, 0.587, 0.5506], ["O", 0.6396, 0.6276, 0.9779], ["O", 0.765, 0.7886, 0.7308], ["O", 0.217, 0.4286, 0.9473], ["O", 0.1163, 0.1748, 0.758], ["O", 0.8853, 0.2156, 0.8032], ["O", 0.7481, 0.0247, 0.873], ["Al", 0.4498, 0.5485, 0.8415], ["O", 0.3364, 0.2093, 0.9146], ["Al", 0.5961, 0.7147, 0.9043], ["O", 0.5423, 0.7981, 0.7012], ["O", 0.7596, 0.9164, 0.5551], ["Al", 0.8877, 0.8755, 0.7491], ["O", 0.2687, 0.0147, 0.7228], ["O", 0.4465, 0.2586, 0.5714], ["O", 0.0592, 0.3814, 0.7911], ["Hf", 0.4924, 0.0169, 0.7885], ["O", 0.7728, 0.3305, 0.7443], ["O", 0.8901, 0.5525, 0.8875], ["Hf", 0.0256, 0.5242, 0.8354], ["O", 0.5477, 0.0624, 0.5652], ["O", 0.9432, 0.0273, 0.7421], ["O", 0.2768, 0.3789, 0.7315], ["Al", 0.8531, 0.8573, 0.5151], ["Hf", 0.9221, 0.448, 0.6592], ["O", 0.1236, 0.1173, 0.4643], ["O", 0.626, 0.1846, 0.6495], ["Hf", 0.7092, 0.7081, 0.6776], ["Hf", 0.5946, 0.8965, 0.5795], ["O", 0.7553, 0.7276, 0.8917], ["O", 0.585, 0.2176, 0.8615], ["O", 0.2332, 0.8739, 0.8783], ["O", 0.2905, 0.99, 0.9496], ["O", 0.6627, 0.4483, 0.8001], ["Hf", 0.9063, 0.0449, 0.9138], ["O", 0.9247, 0.7656, 0.5545], ["O", 0.7703, 0.3743, 0.8652], ["O", 0.9484, 0.5353, 0.7242], ["O", 0.0378, 0.6949, 0.86], ["O", 0.62, 0.6383, 0.446], ["Hf", 0.6451, 0.1326, 0.9137], ["Hf", 0.7139, 0.28, 0.8145], ["O", 0.9946, 0.7033, 0.9502], ["O", 0.5143, 0.031, 0.4853], ["O", 0.6413, 0.915, 0.7928], ["O", 0.0375, 0.9871, 0.952], ["O", 0.5009, 0.0547, 0.7222], ["O", 0.6221, 0.594, 0.7296], ["Hf", 0.7504, 0.8644, 0.8423], ["Hf", 0.6215, 0.6372, 0.5129], ["O", 0.3772, 0.8475, 0.4581], ["O", 0.4672, 0.607, 0.787], ["O", 0.0475, 0.8686, 0.6256]]}, "definitions": "The barrier for holes is the channel's valence edge less the insulator's, and that for electrons is the insulator's conduction edge less the channel's. By our own rule, the glass's valence edge passes over one filled level for every 20 anions, which in oxides usually puts it 0.2 to 0.7 eV under the highest, and with nitrogen can put it further. Its conduction edge passes over up to as many empty levels that are spread over fewer than ten atoms.", "run_times": ["r²SCAN and HSE06 on the channel's crystal in our DFT code (8 atoms): 227 s on 16 vCPUs (AMD EPYC).", "melt, quench and vibrations of the glass with PET-MAD, 6 runs (116 atoms): 1,861 to 2,797 s each on 4 vCPUs (AMD EPYC).", "r²SCAN relaxation of the glass in our DFT code, 6 runs (116 atoms): 190 to 754 s each on 16 vCPUs (AMD EPYC, Intel Xeon).", "levels of the glass in our DFT code, once with HSE06 and twice with dielectric-dependent PBE0, 6 runs (116 atoms): 586 to 992 s each on 16 vCPUs (AMD EPYC, Intel Xeon).", "melt and quench of the insulator on the channel with PET-MAD, 10 runs (220 atoms): 720 to 1,123 s each on 16 vCPUs (AMD EPYC, Intel Xeon).", "r²SCAN relaxation of the stack in our DFT code, 10 runs (220 atoms): 225 to 613 s each on 16 vCPUs (Intel Xeon)."]}